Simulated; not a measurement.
{"formula": "Dy2Ir3Ge5", "space_group": "Ibam", "property": "optical response and colour of a metal", "method": {"name": "r²SCAN", "program": "our DFT code", "known_error": "In our tests on 21 metals, its reflectance near 633 nm missed the measured one by 4 percentage points in the median, but by 19 to 28 in copper, TiN and AuAl₂, and in an earlier test by 38 in VN."}, "notes": ["The spectrum is that of independent particles, without local fields or spin–orbit coupling. The free electrons' damping isn't calculated, but taken as 0.1 eV. The transitions between bands are smeared by 0.1 eV, and their lifetimes, which would smooth peaks and dips, are left out.", "A reflectance is a flat surface's at normal incidence, and the colour is that of its mirror reflection in daylight. They and ε are means over polarisations. The film is free-standing and has that mean ε, and the sunlight is AM1.5G. The sphere is far smaller than the wavelength, and a value for a range is a mean over photon energy.", "The 4f electrons of Dy are held in the core, so every transition from or to them is missing.", "The lowest plasmon is taken as the first energy at which ε₁ rises through zero with an ε₂ under 2, or under 5 if that zero is sharp. The strongest peak of energy loss can lie far higher. Over 8 eV ε₁ often grazes zero, so the plasmon can be many eV wide, and another zero could have counted. Its energy hasn't been tested against measurement.", "The remaining notes are on the crystal's structure and ground state.", "Dy is calculated as trivalent, with its 4f electrons held in the core, so their moment and levels are left out. Its PAW file is pslibrary's, regenerated with an added f projector that was set by agreement with VASP.", "The ground state's values with spin–orbit coupling are our DFT code's without it, plus the changes that VASP finds in r²SCAN, since our DFT code can't add it with our PAW files that hold 4f electrons in the core."], "structure": {"cell": {"a": 10.201, "b": 11.693, "c": 5.989}, "sites": [["Dy", "8j", 0.225, 0.3659, 0], ["Ir", "4a", 0, 0, 0.25], ["Ir", "8j", 0.1119, 0.6422, 0], ["Ge", "4b", 0.5, 0, 0.25], ["Ge", "8g", 0, 0.2236, 0.25], ["Ge", "8j", 0.1615, 0.0983, 0]], "relaxed_in": "r²SCAN", "starting_structure": "a calculated one from the Materials Project"}, "values": {"unscreened_plasma_energy_of_free_electrons_eV": 2.58, "least_unscreened_plasma_energy_over_polarisations_eV": 2.5, "polarisation_of_plasmon_and_onset": "none, as they are those of the mean ε", "lowest_plasmon_eV": 18.21, "interband_onset_eV": null, "reflectance_percent": {"450 nm": 43, "550 nm": 42, "633 nm": 42, "650 nm": 43}, "permittivity_at_633_nm": {"ε1": 5.3, "ε2": 13}, "interband_ε2": {"0.5 eV": 62, "0.75 eV": 31, "1 eV": 20, "1.25 eV": 18, "1.5 eV": 19, "2 eV": 13, "3 eV": 14, "5 eV": 12}, "colour_CIELAB": {"L*": 71, "a*": 0, "b*": -1, "C*": 1}, "sunlight_absorbed_by_an_opaque_piece_percent": 52, "daylight_through_a_10_nm_film_percent": 32, "width_of_hyperbolic_range_eV": 0.0, "absorption_of_a_small_sphere_in_water_um2_per_um3": {"400 to 700 nm": 12, "700 to 1350 nm": 6.3}, "mean_interband_ε2_from_800_to_2500_nm": 27}, "ground_state": {"method": "r²SCAN", "program": "our DFT code", "energy_above_hull_meV_per_atom": 3, "magnetic_order_without_4f_moments": "none"}, "notes_on_the_results": {"notes": ["The free electrons' plasma energy is 2.58 eV (2.5 along a, 2.6 along b and 2.6 along c). The mean ε₁ first rises through zero at 1.00 eV, but with an ε₂ of 21 that is too damped to count as a plasmon. The lowest zero that is sharp, or has little loss, is the plasmon at 18.21 eV.", "The mean ε₂ of the transitions between bands is already over 1 at 0.3 eV, the lowest energy that is looked at, so no onset is given. A clear window, in which it stays under 1 just above the plasmon, is looked for only where the plasmon lies under 5 eV.", "At 633 nm, depending on the polarisation, it reflects 44% along a, 40% along b and 42% along c, a contrast of 5 points by the unrounded values.", "The absorption of a small sphere of it in water has no strong, clear peak between 0.5 and 5 eV, but rises to 41 μm² per μm³ by 5 eV. The sphere's plasmon needs ε₁ near −3.5 and a small ε₂.", "From 6.12 eV to 6.63 eV, ε₁ is negative for one polarisation and positive for another, and that is the widest of several such stretches. But to count as hyperbolic it has to be larger in size than ε₂ in both, and no such range is 0.05 eV wide. Within that stretch it comes nearest at 6.49 eV, where ε is 0.27 + 11i along a, −0.95 + 10i along b and 0.96 + 10i along c."]}, "run_times": {"this_property": ["Our DFT code, r²SCAN single point with independent-particle optics (20 atoms, 192 k-points, 300 bands, k·p interpolation between the k-points): 2.1 min on 16 vCPUs (AMD EPYC)."]}}